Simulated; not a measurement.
{"material": "Ca₀.₅Pb₀.₅TiO₃/KNbO₃ on SrTiO₃(001)", "family": "junctions of perovskite oxides", "design": {"substrate": "SrTiO3", "face": "001", "first": "Ca0.5Pb0.5TiO3", "second": "KNbO3"}, "junction": "Ca₀.₅Pb₀.₅TiO₃/KNbO₃ on SrTiO₃(001)", "structure": "perovskite", "substrate": "SrTiO₃", "face": "(001)", "method": {"program": "dft", "version": "0.2.0 for most permittivities and relaxations of superlattices", "settings": "PAW at 520 eV. Each layer is relaxed in r²SCAN as a strained bulk crystal. Its band edges are those of a dielectric-dependent hybrid, which is PBE0 with its share of exact exchange set once to the inverse of the layer's electronic permittivity in r²SCAN. r²SCAN adds the shifts from a finer k-mesh and from spin–orbit coupling. The potentials at the atoms of an r²SCAN superlattice line up the two layers, whose middles are held while the interfaces relax, and the barriers are the mean of its two interfaces'."}, "check_against_measurements": {"summary": "The barrier for holes was compared with five measured junctions (Schafranek et al., 2011; Treske et al., 2015; Baniecki et al., 2017; Kim et al., 2019; Hoffmann et al., 2026), which are too few for a verdict. Two of the five are photoemission values that their authors think 0.3 and 0.4 eV too small, and two more junctions were left out since laboratories disagree. Its mean error was 0.58 eV in a value, more than the measured values' mean size of 0.34 eV, and 0.43 eV in a change between two junctions, which beats predicting no change (0.73 eV) only through one of the five. Two barriers calculated as 1.1 eV were measured as 0.16 and 0.30 eV, and one calculated as −0.54 eV as 0.15 eV. HSE06, which hadn't been chosen beforehand, did better on the same five, with 0.37 eV in a value and 0.16 eV in a change. The barrier for electrons did worse than predicting no change, with a mean error of 1.2 eV on six junctions, whose values were derived from valence offsets and gaps, or from tunnelling fits that their authors call underestimates (Kim et al., 2017 and 2019; Cho et al., 2021). Alloys and the gaps are unchecked.", "properties": {"barrier for holes": {"bar": "missed, with too few cases, an error in a change of 0.43 eV, against a bar of 0.35 and 0.73 for predicting no change, and an error in a value of 0.58 eV, against a bar of 0.17", "least_change_taken_as_resolved": "0.75 eV"}}, "failed": {"barrier for electrons": "an error in a change of 0.83 eV, against a bar of 0.13 and 0.27 for predicting no change"}}, "warnings": "An alloy is one small ordered cell, the interfaces are undoped, and the atoms don't vibrate. Whether a layer could be grown, or would relax its strain, separate or take another structure, is untested. Each bulk layer keeps a centre of inversion, so a ferroelectric is calculated unpolarised. The superlattice's free planes can polarise. In five junctions with a titanate, barring their moves in the plane changed the r²SCAN line-up by up to 0.05 eV. Relaxed in the DFT code's r²SCAN, eleven alloys' lattice constants lay from 0.1% below to 0.8% above the interpolated ones, so an alloy's strains can be out by that much. Two B cations in equal amounts are in rock-salt order, whose gap may be far from a random alloy's. The layers share an AO plane at one interface and a BO₂ plane at the other, and the barriers are the mean of the two. Those planes leave no charge even where the cations' valences differ, so any electron gas is left out.", "definitions": "The barrier for electrons is the second layer's conduction edge less the first's, and that for holes is the first's valence edge less the second's. Of the four methods, the last is the result, and the only one that the check against measurements speaks of. The substrate only sets the lattice in the plane. Strain is positive under tension, against a lattice that in an alloy is interpolated linearly between calculated ones.", "barriers_from_the_first_layer_into_the_second_eV": {"r²SCAN": {"electrons": -0.514, "holes": 1.005}, "HSE06": {"electrons": -0.751, "holes": 1.339}, "dielectric-dependent hybrid": {"electrons": -0.6, "holes": 1.341}, "that hybrid with spin–orbit coupling": {"electrons": -0.621, "holes": 1.346}}, "calculated_alignment": "staggered (type II)", "layers": [{"material": "Ca₀.₅Pb₀.₅TiO₃", "is_an_ordered_model_of_an_alloy": true, "strains_along_the_cell_vectors_in_the_plane_percent": [0.75, 0.75], "principal_strains_in_the_plane_percent": [0.75, 0.75], "strain_along_the_growth_percent": -0.48, "mean_bonds_A": {"Ti–O": 1.968}, "mean_B_O_B_angles_degrees": {"in the plane": 164.0, "across the plane": 160.9}, "electronic_permittivity_r2scan": 6.59, "share_of_exact_exchange": 0.152, "orbitals_of_the_edges_r2scan": {"valence": {"O 2p": 0.715, "Pb 6s": 0.28}, "conduction": {"O 2p": 0.007, "Ti 3d": 0.991}}, "gap_eV": {"r²SCAN": 1.511, "HSE06": 2.306, "dielectric-dependent hybrid": 2.287, "that hybrid with spin–orbit coupling": 2.259}, "structure_before_relaxing_A": {"symbols": ["O", "O", "O", "O", "O", "O", "O", "O", "O", "O", "O", "O", "Ti", "Ti", "Ti", "Ti", "Ca", "Pb", "Ca", "Pb"], "cell": [[5.524, 0.0, 0.0], [0.0, 5.524, 0.0], [0.0, 0.0, 7.719418]], "positions": [[1.2429, 1.5191, -0.192989], [4.0049, 1.2429, 0.192989], [1.5191, 4.2811, -0.192989], [4.2811, 4.0049, 0.192989], [0.276195, 0.0, 1.929854], [2.485805, 2.762, 1.929854], [1.2429, 1.5191, 4.052698], [4.0049, 1.2429, 3.66672], [1.5191, 4.2811, 4.052698], [4.2811, 4.0049, 3.66672], [-0.276195, 0.0, 5.789563], [3.038195, 2.762, 5.789563], [0.0, 0.0, 0.0], [2.762, 2.762, 0.0], [0.0, 0.0, 3.859709], [2.762, 2.762, 3.859709], [2.762, 0.0, 1.929854], [0.0, 2.762, 1.929854], [2.762, 0.0, 5.789563], [0.0, 2.762, 5.789563]]}, "structure_after_relaxing_A": {"symbols": ["O", "O", "O", "O", "O", "O", "O", "O", "O", "O", "O", "O", "Ti", "Ti", "Ti", "Ti", "Ca", "Pb", "Ca", "Pb"], "cell": [[5.524, 0.0, 0.0], [0.0, 5.524, 0.0], [0.0, 0.0, 7.717005]], "positions": [[1.298219, 1.463581, 7.555056], [3.999332, 1.23695, 0.283297], [1.524668, 4.28705, 7.433708], [4.225781, 4.060419, 0.161949], [0.344704, -0.063634, 1.929251], [2.504294, 2.915068, 1.929251], [1.298219, 1.463581, 4.020451], [3.999332, 1.23695, 3.575205], [1.524668, 4.28705, 4.141799], [4.225781, 4.060419, 3.696554], [5.179296, 0.063634, 5.787753], [3.019706, 2.608932, 5.787753], [0.0, 0.0, 0.0], [2.762, 2.762, 0.0], [0.0, 0.0, 3.858502], [2.762, 2.762, 3.858502], [2.765308, -0.120546, 1.929251], [-0.045822, 2.698813, 1.929251], [2.758692, 0.120546, 5.787753], [0.045822, 2.825187, 5.787753]]}}, {"material": "KNbO₃", "is_an_ordered_model_of_an_alloy": false, "strains_along_the_cell_vectors_in_the_plane_percent": [-2.26, -2.26], "principal_strains_in_the_plane_percent": [-2.26, -2.26], "strain_along_the_growth_percent": 0.91, "mean_bonds_A": {"Nb–O": 1.974}, "mean_B_O_B_angles_degrees": {"in the plane": 179.7, "across the plane": 179.9}, "electronic_permittivity_r2scan": 5.63, "share_of_exact_exchange": 0.178, "orbitals_of_the_edges_r2scan": {"valence": {"O 2p": 0.999}, "conduction": {"Nb 4d": 1.0}}, "gap_eV": {"r²SCAN": 2.002, "HSE06": 2.894, "dielectric-dependent hybrid": 3.028, "that hybrid with spin–orbit coupling": 2.983}, "structure_before_relaxing_A": {"symbols": ["O", "O", "O", "O", "O", "O", "O", "O", "O", "O", "O", "O", "Nb", "Nb", "Nb", "Nb", "K", "K", "K", "K"], "cell": [[5.524, 0.0, 0.0], [0.0, 5.524, 0.0], [0.0, 0.0, 8.102603]], "positions": [[1.2429, 1.5191, -0.202594], [4.0049, 1.2429, 0.202594], [1.5191, 4.2811, -0.202594], [4.2811, 4.0049, 0.202594], [0.276161, 0.0, 2.025651], [2.485839, 2.762, 2.025651], [1.2429, 1.5191, 4.253895], [4.0049, 1.2429, 3.848708], [1.5191, 4.2811, 4.253895], [4.2811, 4.0049, 3.848708], [-0.276161, 0.0, 6.076952], [3.038161, 2.762, 6.076952], [0.0, 0.0, 0.0], [2.762, 2.762, 0.0], [0.0, 0.0, 4.051302], [2.762, 2.762, 4.051302], [2.762, 0.0, 2.025651], [0.0, 2.762, 2.025651], [2.762, 0.0, 6.076952], [0.0, 2.762, 6.076952]]}, "structure_after_relaxing_A": {"symbols": ["O", "O", "O", "O", "O", "O", "O", "O", "O", "O", "O", "O", "Nb", "Nb", "Nb", "Nb", "K", "K", "K", "K"], "cell": [[5.524, 0.0, 0.0], [0.0, 5.524, 0.0], [0.0, 0.0, 8.064634]], "positions": [[1.378053, 1.383935, 8.0637], [4.140053, 1.378065, 0.000934], [1.383947, 4.145935, 8.0637], [4.145947, 4.140065, 0.000934], [0.001094, 0.00026, 2.016159], [2.760906, 2.76226, 2.016159], [1.378053, 1.383935, 4.033251], [4.140053, 1.378065, 4.031383], [1.383947, 4.145935, 4.033251], [4.145947, 4.140065, 4.031383], [5.522906, -0.00026, 6.048476], [2.763094, 2.76174, 6.048476], [0.0, -0.0, 0.0], [2.762, 2.762, 0.0], [0.0, -0.0, 4.032317], [2.762, 2.762, 4.032317], [2.762119, 2.6e-05, 2.016159], [-0.000119, 2.762026, 2.016159], [2.761881, -2.6e-05, 6.048476], [0.000119, 2.761974, 6.048476]]}}], "superlattice": {"thicknesses_A": {"Ca₀.₅Pb₀.₅TiO₃": 21.2, "KNbO₃": 26.2}, "atoms_held": [1, 3, 6, 8, 11, 14, 17, 20, 23, 26, 29, 31, 34, 36, 39, 42, 45, 48, 51, 53, 56, 59, 63, 66, 70, 73, 76, 79, 82, 85, 89, 92, 95, 98, 102, 105, 108, 111, 115, 118], "structure_before_relaxing_A": {"symbols": ["O", "O", "O", "O", "O", "O", "O", "O", "O", "O", "O", "O", "O", "O", "O", "O", "O", "O", "O", "O", "O", "O", "O", "O", "O", "O", "O", "O", "O", "O", "O", "O", "O", "Ti", "Ti", "Ti", "Ti", "Ti", "Ti", "Ti", "Ti", "Ti", "Ti", "Ti", "Ca", "Ca", "Ca", "Pb", "Pb", "Pb", "Ca", "Ca", "Pb", "Pb", "Pb", "O", "O", "O", "O", "O", "O", "O", "O", "O", "O", "O", "O", "O", "O", "O", "O", "O", "O", "O", "O", "O", "O", "O", "O", "O", "O", "O", "O", "O", "O", "O", "O", "O", "O", "O", "O", "O", "O", "O", "Nb", "Nb", "Nb", "Nb", "Nb", "Nb", "Nb", "Nb", "Nb", "Nb", "Nb", "Nb", "Nb", "K", "K", "K", "K", "K", "K", "K", "K", "K", "K", "K", "K", "K"], "cell": [[5.524, 0.0, 0.0], [0.0, 5.524, 0.0], [0.0, 0.0, 47.431824]], "positions": [[1.298219, 1.463581, 47.269876], [1.298219, 1.463581, 7.555056], [1.298219, 1.463581, 15.272061], [3.999332, 1.23695, 8.000302], [3.999332, 1.23695, 15.717307], [1.524668, 4.28705, 47.148528], [1.524668, 4.28705, 7.433708], [1.524668, 4.28705, 15.150713], [4.225781, 4.060419, 7.878954], [4.225781, 4.060419, 15.595959], [0.344704, 5.460366, 1.929251], [0.344704, 5.460366, 9.646256], [0.344704, 5.460366, 17.363261], [2.504294, 2.915068, 1.929251], [2.504294, 2.915068, 9.646256], [2.504294, 2.915068, 17.363261], [1.298219, 1.463581, 4.020451], [1.298219, 1.463581, 11.737456], [1.298219, 1.463581, 19.454461], [3.999332, 1.23695, 3.575205], [3.999332, 1.23695, 11.29221], [3.999332, 1.23695, 19.009215], [1.524668, 4.28705, 4.141799], [1.524668, 4.28705, 11.858804], [1.524668, 4.28705, 19.575809], [4.225781, 4.060419, 3.696554], [4.225781, 4.060419, 11.413559], [4.225781, 4.060419, 19.130564], [5.179296, 0.063634, 5.787753], [5.179296, 0.063634, 13.504758], [3.019706, 2.608932, 5.787753], [3.019706, 2.608932, 13.504758], [3.019706, 2.608932, 21.221763], [0.0, 0.0, 0.0], [0.0, 0.0, 7.717005], [0.0, 0.0, 15.43401], [2.762, 2.762, 7.717005], [2.762, 2.762, 15.43401], [0.0, 0.0, 3.858502], [0.0, 0.0, 11.575507], [0.0, 0.0, 19.292512], [2.762, 2.762, 3.858502], [2.762, 2.762, 11.575507], [2.762, 2.762, 19.292512], [2.765308, 5.403454, 1.929251], [2.765308, 5.403454, 9.646256], [2.765308, 5.403454, 17.363261], [5.478178, 2.698813, 1.929251], [5.478178, 2.698813, 9.646256], [5.478178, 2.698813, 17.363261], [2.758692, 0.120546, 5.787753], [2.758692, 0.120546, 13.504758], [0.045822, 2.825187, 5.787753], [0.045822, 2.825187, 13.504758], [0.045822, 2.825187, 21.221763], [1.378053, 1.383935, 23.236988], [1.378053, 1.383935, 31.301622], [1.378053, 1.383935, 39.366256], [4.140053, 1.378065, 23.238856], [4.140053, 1.378065, 31.30349], [4.140053, 1.378065, 39.368124], [4.140053, 1.378065, 0.000934], [1.383947, 4.145935, 23.236988], [1.383947, 4.145935, 31.301622], [1.383947, 4.145935, 39.366256], [4.145947, 4.140065, 23.238856], [4.145947, 4.140065, 31.30349], [4.145947, 4.140065, 39.368124], [4.145947, 4.140065, 0.000934], [0.001094, 0.00026, 25.254081], [0.001094, 0.00026, 33.318715], [0.001094, 0.00026, 41.383349], [2.760906, 2.76226, 25.254081], [2.760906, 2.76226, 33.318715], [2.760906, 2.76226, 41.383349], [1.378053, 1.383935, 27.271173], [1.378053, 1.383935, 35.335807], [1.378053, 1.383935, 43.400441], [4.140053, 1.378065, 27.269305], [4.140053, 1.378065, 35.333939], [4.140053, 1.378065, 43.398573], [1.383947, 4.145935, 27.271173], [1.383947, 4.145935, 35.335807], [1.383947, 4.145935, 43.400441], [4.145947, 4.140065, 27.269305], [4.145947, 4.140065, 35.333939], [4.145947, 4.140065, 43.398573], [5.522906, 5.52374, 21.221764], [5.522906, 5.52374, 29.286398], [5.522906, 5.52374, 37.351032], [5.522906, 5.52374, 45.415666], [2.763094, 2.76174, 29.286398], [2.763094, 2.76174, 37.351032], [2.763094, 2.76174, 45.415666], [0.0, 0.0, 23.237922], [0.0, 0.0, 31.302556], [0.0, 0.0, 39.36719], [2.762, 2.762, 23.237922], [2.762, 2.762, 31.302556], [2.762, 2.762, 39.36719], [2.762, 2.762, -0.0], [0.0, 0.0, 27.270239], [0.0, 0.0, 35.334873], [0.0, 0.0, 43.399507], [2.762, 2.762, 27.270239], [2.762, 2.762, 35.334873], [2.762, 2.762, 43.399507], [2.762119, 2.6e-05, 25.254081], [2.762119, 2.6e-05, 33.318715], [2.762119, 2.6e-05, 41.383349], [5.523881, 2.762026, 25.254081], [5.523881, 2.762026, 33.318715], [5.523881, 2.762026, 41.383349], [2.761881, 5.523974, 21.221764], [2.761881, 5.523974, 29.286398], [2.761881, 5.523974, 37.351032], [2.761881, 5.523974, 45.415666], [0.000119, 2.761974, 29.286398], [0.000119, 2.761974, 37.351032], [0.000119, 2.761974, 45.415666]]}, "structure_after_relaxing_A": {"symbols": ["O", "O", "O", "O", "O", "O", "O", "O", "O", "O", "O", "O", "O", "O", "O", "O", "O", "O", "O", "O", "O", "O", "O", "O", "O", "O", "O", "O", "O", "O", "O", "O", "O", "Ti", "Ti", "Ti", "Ti", "Ti", "Ti", "Ti", "Ti", "Ti", "Ti", "Ti", "Ca", "Ca", "Ca", "Pb", "Pb", "Pb", "Ca", "Ca", "Pb", "Pb", "Pb", "O", "O", "O", "O", "O", "O", "O", "O", "O", "O", "O", "O", "O", "O", "O", "O", "O", "O", "O", "O", "O", "O", "O", "O", "O", "O", "O", "O", "O", "O", "O", "O", "O", "O", "O", "O", "O", "O", "O", "Nb", "Nb", "Nb", "Nb", "Nb", "Nb", "Nb", "Nb", "Nb", "Nb", "Nb", "Nb", "Nb", "K", "K", "K", "K", "K", "K", "K", "K", "K", "K", "K", "K", "K"], "cell": [[5.524, 0.0, 0.0], [0.0, 5.524, 0.0], [0.0, 0.0, 47.431824]], "positions": [[1.384495, 1.353088, 47.45246], [1.298219, 1.463581, 7.555056], [1.271887, 1.463022, 15.290337], [3.999332, 1.23695, 8.000302], [3.967954, 1.164551, 15.692778], [1.364394, 4.152294, 47.337091], [1.524668, 4.28705, 7.433708], [1.571905, 4.283681, 15.164724], [4.225781, 4.060419, 7.878954], [4.27302, 3.996223, 15.547948], [0.264975, 5.418638, 1.951619], [0.344704, 5.460366, 9.646256], [0.28084, 5.426316, 17.344553], [2.574876, 2.915204, 1.971322], [2.504294, 2.915068, 9.646256], [2.548911, 2.892216, 17.351199], [1.251224, 1.485012, 3.993301], [1.298219, 1.463581, 11.737456], [1.301289, 1.409132, 19.326289], [3.953583, 1.147826, 3.600808], [3.999332, 1.23695, 11.29221], [4.049711, 1.318147, 19.07625], [1.59438, 4.309289, 4.141636], [1.524668, 4.28705, 11.858804], [1.326119, 4.124485, 19.408408], [4.304498, 3.97005, 3.776264], [4.225781, 4.060419, 11.413559], [4.109784, 4.131358, 19.176648], [5.185234, 0.055811, 5.798548], [5.179296, 0.063634, 13.504758], [3.0196, 2.578327, 5.799852], [3.019706, 2.608932, 13.504758], [2.750406, 2.725784, 21.276887], [0.01312, -0.064297, 0.028347], [0.0, 0.0, 7.717005], [-0.054486, 0.074882, 15.422401], [2.762, 2.762, 7.717005], [2.76077, 2.839992, 15.4141], [-0.078857, 0.076094, 3.87386], [0.0, 0.0, 11.575507], [0.065737, -0.029033, 19.260428], [2.730261, 2.850563, 3.883881], [2.762, 2.762, 11.575507], [2.844027, 2.732967, 19.268196], [2.691566, 5.458815, 1.913566], [2.765308, 5.403454, 9.646256], [2.744619, 5.450483, 17.379806], [5.499982, 2.754746, 1.963824], [5.478178, 2.698813, 9.646256], [5.556079, 2.762907, 17.363126], [2.73535, 0.166915, 5.803812], [2.758692, 0.120546, 13.504758], [0.020671, 2.863947, 5.800854], [0.045822, 2.825187, 13.504758], [0.188122, 2.749762, 21.104775], [1.344258, 1.396271, 23.260234], [1.378053, 1.383935, 31.301622], [1.38589, 1.387653, 39.36727], [4.11338, 1.360332, 23.320224], [4.140053, 1.378065, 31.30349], [4.135031, 1.386059, 39.376747], [4.121852, 1.349987, 0.217386], [1.325981, 4.098781, 23.225936], [1.383947, 4.145935, 31.301622], [1.386819, 4.133882, 39.36331], [4.09769, 4.166355, 23.289929], [4.145947, 4.140065, 31.30349], [4.133706, 4.135864, 39.37319], [4.115399, 4.188811, 0.136885], [0.015785, -0.014368, 25.288139], [0.001094, 0.00026, 33.318715], [0.013483, -0.009254, 41.358147], [2.738403, 2.76925, 25.277486], [2.760906, 2.76226, 33.318715], [2.747261, 2.763837, 41.397414], [1.401419, 1.371281, 27.293272], [1.378053, 1.383935, 35.335807], [1.396515, 1.363961, 43.423871], [4.164558, 1.394199, 27.278235], [4.140053, 1.378065, 35.333939], [4.149731, 1.372548, 43.37492], [1.40569, 4.154589, 27.301403], [1.383947, 4.145935, 35.335807], [1.389541, 4.131276, 43.442173], [4.161601, 4.130303, 27.286324], [4.145947, 4.140065, 35.333939], [4.157526, 4.123188, 43.396091], [5.460765, 5.55598, 21.290764], [5.521076, 5.524618, 29.299664], [5.522906, 5.52374, 37.351032], [5.468012, 5.5438, 45.420909], [2.766801, 2.759114, 29.29687], [2.763094, 2.76174, 37.351032], [2.835139, 2.727191, 45.438083], [0.05434, -0.006767, 23.246756], [0.0, 0.0, 31.302556], [0.003462, -0.003926, 39.430128], [2.840807, 2.753085, 23.285745], [2.762, 2.762, 31.302556], [2.763656, 2.758988, 39.294245], [2.7501, 2.715518, -0.099548], [-0.033785, -0.009311, 27.275204], [0.0, 0.0, 35.334873], [-0.018849, 0.003042, 43.518358], [2.726617, 2.754299, 27.299461], [2.762, 2.762, 35.334873], [2.750308, 2.762057, 43.293888], [2.764622, -0.003248, 25.28854], [2.762119, 2.6e-05, 33.318715], [2.761452, -0.002974, 41.381705], [5.533348, 2.755754, 25.288157], [5.523881, 2.762026, 33.318715], [5.521348, 2.758311, 41.381242], [2.794946, 5.510545, 21.209049], [2.757092, 5.521798, 29.29954], [2.761881, 5.523974, 37.351032], [2.755824, 5.501661, 45.431425], [-0.005616, 2.75944, 29.299012], [0.000119, 2.761974, 37.351032], [0.007303, 2.748315, 45.434487]]}}, "run_times": ["r²SCAN relaxation of a strained layer in the DFT code, 4 runs (20 atoms): 18 to 65 s each on 16 vCPUs (AMD EPYC).", "r²SCAN bands and permittivity of a strained layer in the DFT code, 2 runs (20 atoms): 104 to 131 s each on 16 vCPUs (AMD EPYC, Intel Xeon).", "r²SCAN, HSE06, dielectric-dependent hybrid and spin–orbit levels of a strained layer in the DFT code, 2 runs (20 atoms): 104 to 138 s each on 16 vCPUs (AMD EPYC).", "r²SCAN relaxation of the superlattice (120 atoms): 434 s on 16 vCPUs (Intel Xeon)."]}